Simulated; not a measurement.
{"formula": "BaIn2As2", "space_group": "R-3m", "property": "optical response and colour of a metal", "method": {"name": "r²SCAN+rVV10", "program": "dft", "known_error": "In our tests on 21 metals, its reflectance near 633 nm missed the measured one by 4 percentage points in the median, but by 19 to 28 in copper, TiN and AuAl₂, and in an earlier test by 38 in VN."}, "notes": ["The spectrum is that of independent particles, without local fields or spin–orbit coupling. The free electrons' damping isn't calculated, but taken as 0.1 eV. The transitions between bands are smeared by 0.1 eV, and their lifetimes, which would smooth peaks and dips, are left out.", "A reflectance is a flat surface's at normal incidence, and the colour is that of its mirror reflection in daylight. They and ε are means over polarisations. The film is free-standing and has that mean ε, and the sunlight is AM1.5G. The sphere is far smaller than the wavelength, and a value for a range is a mean over photon energy."], "caution": "Some of these results are doubtful; see the notes after them.", "values": {"unscreened_plasma_energy_of_free_electrons_eV": null, "polarisation_of_plasmon_and_onset": "none, as they are those of the mean ε", "lowest_plasmon_eV": null, "interband_onset_eV": null, "reflectance_percent": {"450 nm": 45, "550 nm": 42, "633 nm": 41, "650 nm": 40}, "permittivity_at_633_nm": {"ε1": 19, "ε2": 7.0}, "interband_ε2": {"0.5 eV": 1.8, "0.75 eV": 1.6, "1 eV": 1.7, "1.25 eV": 2.0, "1.5 eV": 2.8, "2 eV": 8.1, "3 eV": 19, "5 eV": 11}, "colour_CIELAB": {"L*": 71, "a*": 1, "b*": -3, "C*": 3}, "sunlight_absorbed_by_an_opaque_piece_percent": 62, "daylight_through_a_10_nm_film_percent": 32, "width_of_hyperbolic_range_eV": 0.0, "absorption_of_a_small_sphere_in_water_um2_per_um3": {"400 to 700 nm": 6.8, "700 to 1350 nm": 1.0}, "mean_interband_ε2_from_800_to_2500_nm": 1.9}, "structure": {"cell": {"a": 4.31, "c": 27.83}, "sites": [["Ba", "3a", 0, 0, 0], ["In", "6c", 0, 0, 0.4501], ["As", "6c", 0, 0, 0.2568]], "relaxed_in": "r²SCAN+rVV10", "starting_structure": "a calculated one from the Alexandria database"}, "ground_state": {"method": "r²SCAN+rVV10", "program": "dft", "energy_above_hull_meV_per_atom": 6, "magnetic_order": "none"}, "notes_on_the_results": {"notes": ["In this method it is a semimetal, whose few free carriers depend on how the Fermi level is smeared. Their plasma energy comes out about 0.2 eV (0.1 across c and 0.3 along c), which is too rough to count as a value, and the plasmon gets none either.", "Up to 8 eV, the mean ε₂ of the transitions between bands has local peaks of 19 at 3.1 eV and 16 at 4.6 eV. It is already over 1 at 0.3 eV, the lowest energy that is looked at, so no onset is given.", "At 633 nm, depending on the polarisation, it reflects 38% across c and 45% along c, a contrast of 7 points.", "The absorption of a small sphere of it in water has no strong, clear peak between 0.5 and 5 eV, but rises to 45 μm² per μm³ by 5 eV. The sphere's plasmon needs ε₁ near −3.5 and a small ε₂.", "From 4.51 eV to 4.73 eV, ε₁ is negative for one polarisation and positive for another, and that is the widest of several such stretches. But to count as hyperbolic it has to be larger in size than ε₂ in both, and no such range is 0.05 eV wide. Within that stretch it comes nearest at 4.57 eV, where ε is −2.2 + 18i across c and 1.7 + 13i along c.", "The remaining notes are on the crystal's structure and ground state.", "The crystal lies 6 meV per atom above another structure of this formula, one built by analogy with a form of BaIn₂P₂, in space group P2_1/m.", "The ground state's bands, in r²SCAN+rVV10, touch or overlap only slightly, and that functional can close a real gap."]}, "run_times": {"this_property": ["r²SCAN+rVV10 single point with independent-particle optics (5 atoms, 256 k-points, 79 bands, k·p interpolation between the k-points): 30 s on 4 vCPUs (AMD EPYC)."]}}